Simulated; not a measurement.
{"formula": "Sc2GeSe4", "space_group": "Fd-3m", "property": "dielectric response", "method": {"name": "r²SCAN perturbation theory for the field, and r²SCAN+rVV10 finite displacements for the vibrations, at 0 K", "program": "dft", "known_error": "In our tests against measurements, in r²SCAN, electronic permittivities over 5, in transition metals' compounds, were typically 16% too high (12 crystals), and static ones from 20 to 40 were 16% off (20, mostly measured at room temperature)."}, "notes": ["In our tests on crystals that have gaps under 1.5 eV and no Pb or Bi, the electronic permittivity was up to 40% off.", "The indices and the reflectance, at normal incidence, hold well below the gap and above the vibrations, and the polarisability is by Clausius and Mossotti's relation.", "Tensors have x along a and y in the plane of a and b, and a Born tensor is that of the atom at its site's listed position, with a row for each direction of the field.", "The listed frequencies are harmonic, at Γ and transverse, with each degenerate set given once. Stability away from Γ wasn't calculated."], "caution": "Some of these results are doubtful; see the notes after them.", "values": {"static_permittivity": 21.4, "electronic_permittivity": 13.2, "ionic_permittivity": 8.21, "refractive_index": 3.63, "principal_refractive_indices": [3.633, 3.633, 3.633], "birefringence": 0.0, "reflectance_below_the_gap": 0.323, "electronic_polarisability_Å3_per_formula_unit": 34.1, "static_permittivity_tensor": [[21.4, 0, 0], [0, 21.4, 0], [0, 0, 21.4]], "electronic_permittivity_tensor": [[13.2, 0, 0], [0, 13.2, 0], [0, 0, 13.2]], "born_charges_e": [{"site": "Sc", "mean": 4.12, "tensor": [[4.12, -0.2, -0.2], [-0.2, 4.12, -0.2], [-0.2, -0.2, 4.12]]}, {"site": "Ge", "mean": 2.77}, {"site": "Se", "mean": -2.75, "tensor": [[-2.75, -0.8, -0.8], [-0.8, -2.75, -0.8], [-0.8, -0.8, -2.75]]}], "infrared_active_frequencies_cm-1": [70, 167, 204, 255], "permittivity_that_each_adds": [0.07, 0.94, 5.58, 1.62], "other_optical_frequencies_cm-1": [71, 97, 103, 122, 125, 162, 167, 184, 193, 197, 197, 286], "highest_polar_longitudinal_frequency_cm-1": 284}, "structure": {"origin_choice": 2, "cell": {"a": 11.253}, "sites": [["Sc", "16c", 0, 0, 0], ["Ge", "8b", 0.375, 0.375, 0.375], ["Se", "32e", 0.2402, 0.2402, 0.2402]], "relaxed_in": "r²SCAN+rVV10", "starting_structure": "a calculated one from the Open Quantum Materials Database"}, "ground_state": {"method": "r²SCAN+rVV10", "program": "dft", "energy_above_hull_meV_per_atom": 88, "magnetic_order": "none"}, "notes_on_the_results": {"notes": ["The least direct gap is only 0.94 eV in r²SCAN, whose gaps are usually too narrow, so the electronic permittivity and the figures that follow from it may be too large. In our tests r²SCAN's ε∞ was 7% above measurement in GaAs, but 29% in Cu₂O, whose band edge has d states.", "Of the 8.21 that the ions add to the mean permittivity, 5.58 comes from the vibration at 204 cm⁻¹ (kinetic energy 68% Sc and 24% Se), 1.62 from that at 255 cm⁻¹ (89% Sc) and 0.94 from that at 167 cm⁻¹ (49% Ge, 39% Se and 12% Sc). The polar vibrations' mean frequency, weighted by what each adds and taken over inverse squares, is 205 cm⁻¹. That leaves out those under 167 cm⁻¹, which together add only 0.07.", "The lowest optical vibration's kinetic energy is 65% Se, 22% Ge and 12% Sc, and the highest one's 88% Sc and 12% Se.", "The structure's symmetry forbids piezoelectricity.", "The remaining notes are on the crystal's structure and ground state.", "Another structure of this formula, one built by analogy in space group Pnma, lies 16 meV per atom below the crystal.", "At its size, the gap in r²SCAN+rVV10 is typically 20 to 40% too narrow, by our tests, and can be under half the real one."]}, "run_times": {"this_property": ["r²SCAN+rVV10 finite-difference Γ-point phonons with their ground state (14 atoms, 4×4×4 k-mesh): 46 s on 16 vCPUs (AMD EPYC).", "r²SCAN DFPT permittivity and Born charges with their ground state (14 atoms, 4×4×4 k-mesh, 6×6×6 k-mesh for the density and further k-points of its own for the field's response): 46 s on 16 vCPUs (AMD EPYC).", "Together these used 25 vCPU-minutes."]}}